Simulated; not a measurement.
{"formula": "CaCu2O4", "space_group": "Pbcm", "property": "refractive index and optical absorption", "method": {"name": "r²SCAN by independent particles, moved to HSE06's gap, without excitons, local fields, phonons or spin–orbit coupling", "program": "dft"}, "notes": ["The onsets share the error of HSE06's gap. In our one test on a compound with trivalent Cu, Ag or Au, the mixed-valent AgO, HSE06's gap was a few tenths of an eV narrower than the measured one, though it often overstates other metals' gaps between d levels.", "The remaining notes are on the crystal's structure and ground state.", "In our tests on oxides and fluorides of Cu or Ag that is beyond divalent, the gap in r²SCAN was typically 45 to 65% narrower than HSE06's, which may itself be too wide."], "caution": "Some of these results are doubtful; see the notes after them.", "structure": {"cell": {"a": 3.409, "b": 10.147, "c": 9.22}, "sites": [["Ca", "4d", 0.0969, 0.1551, 0.25], ["Cu", "8e", 0.368, 0.6123, 0.5688], ["O", "4c", 0.9297, 0.25, 0], ["O", "4d", 0.3972, 0.8133, 0.25], ["O", "8e", 0.3854, 0.542, 0.1121]], "relaxed_in": "r²SCAN", "starting_structure": "a calculated one from the Alexandria database"}, "values": {"refractive_index_at_long_wavelengths": 2.55, "electronic_permittivity": 6.52, "refractive_index_at_589_nm": 3.01, "refractive_index_at_589_nm_by_polarisation": {"along a": 2.29, "along b": 3.19, "along c": 3.42}, "birefringence_at_long_wavelengths": 0.712, "birefringence_at_589_nm": 1.133, "abbe_number": null, "onset_of_direct_absorption_at_1_per_μm_eV": 2.23, "onset_above_band_gap_eV": 0.07, "onset_of_direct_absorption_at_10_per_μm_eV": 2.41, "direct_absorption_at_589_nm_per_μm": 0, "efficiency_of_an_ideal_solar_cell_0.5_μm_thick_by_direct_absorption_percent": 17.0}, "ground_state": {"method": "r²SCAN", "program": "dft", "energy_above_hull_meV_per_atom": 24, "magnetic_order": "none"}, "notes_on_the_results": {"notes": ["The shift to HSE06's gap, of 1.29 eV, is probably set by d or f levels. It would then be false for the other transitions, and this spectrum far from the real one.", "Every transition is moved up by 1.29 eV, which makes the least direct gap 2.20 eV, as in HSE06. The band gap in HSE06 is 2.16 eV, and without phonons nothing is absorbed between the two.", "The transition across r²SCAN's least direct gap, at Γ, is weak: its Kane energy 2|p|²/m is 0.07 eV, as a mean over polarisations (0.00 along a, 0.22 along b and 0.00 along c). The first transition at that point whose mean Kane energy is 1 eV or more lies 2.04 eV higher.", "Some polarisation reaches 1 per μm at 2.20 eV, and at 2.34 eV all of them do, a spread of 0.14 eV. By axis, it is first reached at 2.34 eV along a, 2.20 eV along b and 2.32 eV along c.", "Up to 9 eV, the mean ε₂, smoothed, has a peak of 11 at 4.4 eV.", "The mean index rises by 0.3796 from 656 to 486 nm, for an Abbe number of 5.3, which doesn't count, since the crystal absorbs at or near those wavelengths.", "Sunlight (AM1.5G) offers 11.3 mA/cm² above the band gap of 2.16 eV, of which a film 500 nm thick on a mirror, with no reflection at its front, absorbs 9.9. With only the radiative loss of a perfect absorber with that gap, a film's efficiency would be 17.0%. That is as uncertain as the absorption near the edge.", "The shift exceeds the gap that it corrects, so the strength of the absorption near the edge is uncertain.", "If this gap lies between the filled and the empty d levels of Cu, HSE06 may overstate it, since in pyrite it sets such levels over 1 eV farther apart than GW does (Zhang and Jiang, 2021, Front. Chem. 9, 747972). The onsets would then be too high, and the index too low.", "In hindsight, the test on AgO probably shows no error of HSE06's.", "The remaining notes are on the crystal's structure and ground state.", "The crystal lies 24 meV per atom above another structure of this formula, one from the Materials Project in space group I4_1/a."], "on_the_method": {"known_error": "In our test on pyrite, in which so large a shift was set by d levels, this method put the edge of absorption over 1 eV too high."}}, "run_times": {"this_property": ["HSE06 single point with band energies (28 atoms, 48 k-points, bands at 1 k-point): 51 s on 16 vCPUs (AMD EPYC).", "r²SCAN single point with independent-particle optics, 2 runs (28 atoms, 108 k-points): 21 s (1 k-point for the optics, 55 empty bands) and 6.6 min (94 empty bands) on 16 vCPUs (AMD EPYC).", "Together these used 2.1 vCPU-hours."]}}